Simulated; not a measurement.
{"material": "amorphous Hf₈₄Ti₁₆ oxide", "nominal_atomic_percent": {"Hf": 28.0, "O": 66.67, "Ti": 5.33}, "how_its_cells_were_made": "The learned potential PET-MAD-S 1.6 cooled 6 melts of about 100 atoms (starting temperature 4100 to 4500 K) at 90 to 98 K/ps, with its pressure corrected to DFT's, to 45% of their starting temperature, and then to 300 K in a few ps. VASP, in r²SCAN+rVV10 without spin, then relaxed each glass's atoms and volume at 0 K. Springs kept the hot anions from pairing. So fast a quench leaves more disorder than a real glass has, and the composition may really crystallise or unmix.", "cell": "Number 5 of 6. One cell's values scatter about the glass's.", "atoms_in_the_cell": {"Hf": 28, "O": 68, "Ti": 6}, "structure": {"method": "A learned potential's quench, last relaxed in r²SCAN+rVV10 by our DFT code.", "cubic_cell_side_angstrom": 10.691, "positions_angstrom": {"Hf": [[0.01, 2.75, 9.14], [3.2, 7.04, 9.95], [0.17, 6.16, 3.84], [8.07, 4.21, 7.95], [4.88, 5.33, 7.5], [0.75, 9.19, 7.87], [3.14, 6.82, 5.18], [5.71, 8.73, 7.09], [0.39, 5.45, 0.16], [8.49, 0.29, 8.58], [5.22, 3.64, 4.86], [5.24, 1.28, 7.28], [8.58, 8.47, 3.1], [0.92, 5.92, 7.55], [10.57, 0.04, 5.21], [2.38, 2.77, 6.44], [8.65, 0.86, 1.23], [7.38, 5.97, 5.08], [3.23, 0.12, 9.96], [3.23, 10.09, 4.72], [1.73, 0.92, 2.06], [6.23, 5.83, 10.33], [0.23, 8.65, 0.76], [7.18, 0.64, 4.68], [3.11, 3.55, 10.13], [8.72, 7.68, 9.18], [5.99, 9.38, 10.25], [6.61, 3.61, 2.06]], "O": [[3.16, 3.43, 4.7], [1.4, 9.56, 5.99], [6.56, 4.64, 6.58], [0.75, 1.78, 5.76], [10.44, 1.27, 2.09], [0.79, 4.08, 6.64], [10.01, 4.7, 8.94], [4.69, 4.3, 2.87], [10.59, 7.85, 2.72], [9.65, 1.24, 9.96], [5.0, 3.43, 0.5], [4.73, 6.69, 0.91], [1.93, 2.72, 8.55], [6.26, 2.13, 5.72], [3.52, 0.9, 6.09], [5.88, 1.97, 3.25], [6.59, 10.49, 6.46], [2.6, 1.78, 0.38], [5.38, 10.23, 4.2], [3.56, 0.49, 2.88], [5.61, 9.17, 1.67], [10.11, 9.26, 9.57], [9.85, 10.4, 7.14], [3.67, 8.11, 3.55], [1.36, 10.52, 3.78], [1.66, 10.07, 0.72], [2.98, 5.69, 6.94], [1.58, 2.85, 2.74], [7.39, 0.08, 2.67], [7.61, 10.53, 10.43], [9.77, 6.97, 0.07], [10.58, 5.18, 2.07], [7.24, 2.23, 0.6], [1.98, 7.65, 8.41], [1.84, 10.62, 8.62], [4.86, 5.74, 5.27], [7.41, 9.11, 8.46], [4.94, 10.2, 8.51], [1.79, 5.23, 9.35], [8.61, 2.85, 2.38], [10.38, 4.06, 4.17], [2.26, 5.8, 3.55], [4.25, 5.21, 9.48], [10.15, 7.33, 7.75], [9.28, 9.55, 1.52], [0.1, 3.39, 0.35], [6.91, 1.6, 8.48], [5.15, 0.54, 0.44], [6.86, 7.43, 6.26], [4.37, 3.33, 6.98], [3.95, 8.55, 6.04], [7.69, 6.02, 8.75], [8.84, 9.75, 4.55], [6.94, 4.37, 3.94], [5.1, 7.24, 8.47], [2.48, 4.61, 1.02], [7.07, 7.7, 10.6], [1.1, 6.74, 5.59], [3.85, 8.9, 10.34], [8.93, 4.74, 6.16], [9.29, 2.51, 7.66], [6.76, 7.35, 3.34], [4.28, 1.9, 9.1], [9.04, 6.82, 4.35], [9.02, 1.64, 5.04], [7.29, 5.14, 1.07], [6.41, 3.98, 9.15], [1.63, 7.15, 0.52]], "Ti": [[5.92, 2.28, 10.08], [2.87, 4.24, 2.82], [5.34, 0.33, 2.43], [10.36, 3.27, 2.35], [9.96, 3.16, 5.71], [5.12, 7.66, 2.46]]}}, "density": {"method": "The volume that VASP's r²SCAN+rVV10 gave after the learned potential's quench.", "known_error": "It was 4% from the measured density (root mean square) in 45 oxide glasses and dense films.", "g_per_cm3": 8.66}, "thermal_conductivity": {"method": "Calculated by the harmonic theory of Allen and Feldman, in r²SCAN+rVV10 without spin, by our plane-wave PAW DFT code. That relaxed the cell's atoms again at its volume, to 0.003 eV/Å, and found its force constants by perturbation theory, at 500 eV and Γ. They were interpolated to 4×4×4 wavevectors, with the long-ranged forces of the Born charges. A mode's diffusivity sums its couplings to the others by the heat flux, and we gave that sum's delta function a Gaussian's standard deviation of 1.1 meV, which is four spacings of the lower half of the modes. The modes have Bose–Einstein statistics, and the structure is frozen at every temperature. Anharmonicity, the long free paths of sound waves, any electrons' heat and a film's interfaces are left out.", "known_error": "It usually reads low, and it failed its check on films. For about 55 bulk oxide glasses at room temperature, it gave a median 0.8 of the measured value, and 0.65 to 1.1 for eight in ten. About a quarter of those were measured as diffusivities, which we multiplied by our own heat capacities. For 19 oxide and nitride films the median was 0.8 too, but that range was 0.5 to 1.6, and it predicted the changes between one laboratory's films no better than assuming none. In–Zn and In–Ga–Zn oxides read 0.45 to 0.75, and no oxide of Hf or Zr could be checked. Other temperatures are nearly unchecked, and the cold values can be much lower still, as Si₃N₄'s was at 100 K.", "at_300_k_w_per_m_k": 0.891, "along_x_y_and_z_at_300_k_w_per_m_k": [0.899, 0.888, 0.884], "by_temperature_w_per_m_k": {"100 K": 0.411, "150 K": 0.583, "200 K": 0.718, "250 K": 0.818, "300 K": 0.891, "400 K": 0.982, "500 K": 1.03, "600 K": 1.06}}, "dielectric_response": {"method": "Perturbation theory in r²SCAN+rVV10 by our DFT code, on a shifted 2×2×2 mesh, with the ions' part from the harmonic modes at Γ. One soft mode can dominate that part in a cell.", "known_error": "These weren't themselves checked against measurements. In 356 oxide cells both constants were a median 2% above those of a method in VASP, whose static constant erred by about 25% against measured oxides. That one was 1.6 to 1.8 times too high for five of nine films with much La or Zr, and only 0.4 to 0.6 of the four highest measured constants, those of Nb₂O₅, SrTa₂O₆, LaLuO₃ and a bismuth borate.", "electronic_dielectric_constant": 4.62, "static_dielectric_constant": 23.9, "mean_born_charges_e": {"Hf": 5.16, "O": -2.56, "Ti": 4.92}}, "run_times": ["r²SCAN+rVV10 relaxation, perturbation theory with a field and Allen–Feldman sums in our DFT code (102 atoms): 904 s on 16 vCPUs (AMD EPYC)."]}